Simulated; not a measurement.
{"material": "amorphous SiO₂/largely crystalline HfO₂ with an oxide layer of Rb", "family": "dipole layers between amorphous silica and largely crystalline hafnia", "design": {"dopant": "Rb", "codopant": null, "share": 50}, "added_cations_1e14_per_cm2": {"Rb": 7.26}, "method": "Learned potentials made this structure. NEP89 quenched the two films, and PET-MAD relaxed them, and then, with every mass set to 25 u, melted the middle of the stack at 5000 K, held it at 3200 K for 4.5 ps, cooled it to 1400 K in 9 ps and then to 100 K, and relaxed it. r²SCAN at 500 eV (PAW, Γ point, dipole correction) then relaxed it for up to 12 steps, towards 0.12 eV/Å. Atoms tagged 0 stayed where the potentials put them, and those tagged 2 moved as one body. The undoped stacks' and crystalline oxides' values were calculated beforehand in the DFT code, with the same PAW files. A threshold shift is the vacuum step of a blank, which is the same stack with a layer of HfO₂, less this stack's.", "check_against_measurements": "This method missed its check: for six elements, differences between mean shifts were 0.32 V off, where 0.25 was allowed and predicting no change gives 0.44. That supports a large change's direction, and not its size. The other quantities are unchecked. No measured shift was compared for Rb.", "limits": "There is no silicon channel, gate metal or fixed charge, and the layer was put at the interface by hand. The potentials have no explicit long-range electrostatics. PET-MAD's energies favour large dipoles more than r²SCAN's do, so it probably exaggerates differences between layers. The slab's free faces can set its gap. The melt's height is fixed by an assumed volume for each oxide, which the added thickness mostly repeats.", "note": "This is one small glass. Its step scatters from glass to glass by 0.6 to 1.2 V, depending on the layer, so only the mean of many is a prediction. A state's shares are as the DFT code divides it among the atoms, and another division would give other shares.", "zero_of_the_shifts": "The blank only adds HfO₂ to HfO₂, which should shift nothing, yet its vacuum step lies 0.26 ± 0.05 V from that of the stack with no layer, for an unknown cause. So the zero of these shifts is unsure by about that much, and those from the blank were mostly more negative than the measured ones.", "threshold_shift_of_all_cells_V": {"mean": -2.166, "standard_error": 0.126, "cells": 112, "mean_from_the_stack_with_no_layer": -1.906}, "r2SCAN": {"vacuum_step_hafnia_less_silica_eV": -1.784, "slab_gap_eV": 3.685, "highest_filled_state_shares": {"O": 0.93, "Si": 0.05, "Hf": 0.0, "Rb": 0.02}, "lowest_empty_state_shares": {"O": 0.4, "Si": 0.0, "Hf": 0.6, "Rb": 0.0}, "threshold_shift_V": 0.786, "largest_force_left_eV_per_angstrom": 0.104, "dopants": {"Rb": {"effective_coordination_number": 5.3, "oxygen_bond_angstrom": 2.939, "share_of_its_oxygens_on_Si": 0.56, "share_of_its_oxygens_on_Hf": 0.44}}, "Si_O_Si_bridges": 46, "oxygens_on_one_Si": 4, "O_O_bonds": 0}, "structure_from_the_learned_potentials": {"cell_angstrom": [10.5, 10.5, 30.0], "elements": "O O Si Si Si Si O Si O O O Si O O O O O O O O Si Si Si Si O O O O O O O Si O O O O O O Si O Si O O O Si Si Si Si O O Si Si Si O O O Si O O O O O O Si Si Si O O O O O O Hf O O O Hf O Hf O O Hf Hf O Hf O O O O Hf O Hf Hf O O O O O O O O O O O O O O O O Hf O O Hf Hf O Hf O O O O Hf Hf Hf O Hf Hf Hf Hf O O O O O O Hf O O O O Hf Hf O O Hf Rb Rb Rb O O Rb Rb Rb O Rb Rb O", "tags": "010000111110011101010010010000100010011011011011111011111011000100110000112111222221222122211122112221212111111212222112121212211211222112112121111111111111", "positions_angstrom": [[1.488, 1.186, 7.214], [3.771, 1.53, 10.125], [5.208, 3.607, 6.558], [2.001, 6.512, 8.779], [0.108, 1.765, 7.908], [2.524, 10.424, 6.988], [0.462, 3.781, 11.314], [8.292, 1.037, 12.35], [3.644, 3.205, 12.346], [4.073, 0.6, 12.554], [7.133, 2.216, 12.149], [10.142, 4.735, 8.208], [2.964, 9.984, 8.507], [10.086, 8.767, 10.395], [4.534, 9.539, 10.51], [8.26, 0.565, 13.845], [0.076, 7.246, 5.414], [7.667, 7.394, 13.569], [6.92, 10.474, 6.426], [6.069, 9.322, 12.653], [5.449, 0.636, 6.76], [6.545, 5.991, 6.699], [4.737, 5.583, 11.871], [3.738, 6.014, 6.423], [5.057, 3.62, 8.174], [6.698, 3.871, 10.159], [7.717, 6.801, 5.944], [5.443, 2.107, 6.081], [2.614, 6.814, 5.59], [1.752, 9.341, 6.056], [1.905, 7.252, 10.202], [5.653, 4.68, 9.237], [9.348, 0.839, 7.399], [1.266, 7.563, 7.782], [7.629, 8.033, 10.885], [9.539, 5.99, 7.388], [3.376, 6.123, 8.008], [3.547, 8.638, 12.933], [9.691, 4.766, 11.015], [9.103, 8.836, 6.529], [4.57, 9.603, 12.138], [0.225, 1.748, 9.532], [10.342, 3.314, 7.428], [9.765, 1.703, 12.09], [7.02, 3.77, 11.728], [9.23, 7.217, 6.343], [3.367, 1.83, 11.681], [6.849, 7.859, 12.324], [4.531, 5.22, 10.291], [9.206, 4.478, 9.496], [0.428, 2.159, 11.091], [4.172, 0.146, 9.385], [2.599, 7.353, 13.256], [8.466, 4.458, 12.02], [10.134, 6.281, 11.22], [1.167, 7.856, 12.526], [0.536, 7.6, 11.049], [7.96, 9.428, 8.623], [1.746, 1.47, 11.716], [8.182, 0.062, 11.034], [6.523, 4.466, 6.132], [3.907, 4.44, 5.995], [3.986, 0.092, 6.24], [8.47, 9.212, 10.195], [1.427, 7.761, 6.166], [8.323, 10.082, 7.197], [5.851, 4.549, 12.568], [2.279, 7.122, 14.782], [5.176, 6.732, 6.232], [1.083, 5.178, 8.819], [6.45, 5.825, 8.35], [5.37, 0.556, 8.38], [7.377, 1.523, 20.396], [7.694, 8.425, 19.237], [7.506, 4.218, 22.764], [10.269, 8.591, 19.915], [5.856, 9.428, 18.923], [9.212, 5.901, 20.791], [7.506, 7.999, 24.142], [0.511, 6.752, 22.561], [4.006, 4.224, 22.773], [5.757, 5.335, 23.047], [4.004, 8.002, 24.148], [3.206, 1.281, 15.837], [5.756, 0.091, 23.055], [0.506, 4.223, 22.773], [9.256, 1.453, 24.535], [7.421, 0.41, 18.705], [2.255, 1.458, 24.542], [4.006, 2.754, 24.166], [5.756, 1.455, 24.533], [0.672, 7.014, 20.435], [7.366, 6.862, 20.401], [2.715, 2.502, 19.506], [2.256, 9.15, 24.579], [2.256, 3.903, 24.586], [4.334, 0.496, 18.654], [5.515, 2.686, 20.373], [9.252, 3.898, 24.584], [0.509, 9.477, 22.763], [3.998, 1.505, 22.58], [2.476, 7.821, 19.939], [2.255, 6.708, 24.526], [4.029, 5.257, 18.98], [7.505, 1.5, 22.578], [9.239, 0.713, 20.845], [0.27, 0.646, 18.602], [5.822, 5.472, 20.916], [9.378, 4.328, 16.984], [5.906, 4.189, 19.105], [7.847, 3.209, 19.446], [3.994, 6.753, 22.562], [9.257, 9.731, 18.646], [0.508, 8.0, 24.147], [5.758, 9.146, 24.574], [2.256, 0.096, 23.06], [7.506, 9.473, 22.756], [2.238, 5.41, 20.944], [5.221, 8.547, 17.416], [4.004, 9.478, 22.763], [3.612, 2.159, 17.425], [0.506, 2.753, 24.167], [4.013, 1.265, 20.478], [9.257, 6.703, 24.515], [0.616, 1.484, 20.289], [9.256, 5.334, 23.047], [2.256, 5.34, 23.051], [3.956, 6.673, 20.456], [5.785, 0.191, 20.92], [5.759, 3.9, 24.585], [0.262, 3.381, 19.668], [2.232, 0.375, 20.964], [5.754, 6.706, 24.513], [0.508, 1.505, 22.58], [7.506, 2.751, 24.163], [0.564, 5.84, 18.776], [5.478, 7.972, 20.326], [9.255, 9.144, 24.572], [9.524, 9.224, 16.87], [9.261, 4.614, 18.801], [9.258, 0.09, 23.056], [2.401, 3.777, 17.194], [7.504, 6.747, 22.559], [2.022, 4.404, 19.006], [9.313, 1.749, 16.17], [2.291, 9.07, 17.36], [9.729, 6.757, 15.282], [5.307, 3.238, 17.442], [3.33, 5.979, 12.635], [4.636, 6.204, 16.098], [7.046, 9.281, 15.394], [1.291, 10.37, 14.018], [7.346, 5.647, 18.771], [1.825, 4.03, 14.187], [5.489, 2.178, 14.374], [5.554, 6.969, 11.892]]}, "structure_after_r2SCAN": {"cell_angstrom": [10.5, 10.5, 30.0], "elements": "O O Si Si Si Si O Si O O O Si O O O O O O O O Si Si Si Si O O O O O O O Si O O O O O O Si O Si O O O Si Si Si Si O O Si Si Si O O O Si O O O O O O Si Si Si O O O O O O Hf O O O Hf O Hf O O Hf Hf O Hf O O O O Hf O Hf Hf O O O O O O O O O O O O O O O O Hf O O Hf Hf O Hf O O O O Hf Hf Hf O Hf Hf Hf Hf O O O O O O Hf O O O O Hf Hf O O Hf Rb Rb Rb O O Rb Rb Rb O Rb Rb O", "tags": "010000111110011101010010010000100010011011011011111011111011000100110000112111222221222122211122112221212111111212222112121212211211222112112121111111111111", "positions_angstrom": [[1.488, 1.186, 7.214], [3.77, 1.532, 10.12], [5.208, 3.607, 6.558], [2.001, 6.512, 8.779], [0.108, 1.765, 7.908], [2.524, 10.424, 6.988], [0.458, 3.832, 11.286], [8.299, 1.062, 12.316], [3.692, 3.228, 12.318], [4.059, 0.618, 12.548], [7.126, 2.24, 12.209], [10.142, 4.735, 8.208], [2.964, 9.984, 8.507], [10.088, 8.806, 10.394], [4.518, 9.536, 10.507], [8.369, 0.513, 13.781], [0.076, 7.246, 5.414], [7.494, 7.36, 13.625], [6.92, 10.474, 6.426], [6.037, 9.338, 12.635], [5.449, 0.636, 6.76], [6.545, 5.991, 6.699], [4.718, 5.593, 11.842], [3.738, 6.014, 6.423], [5.057, 3.62, 8.174], [6.682, 3.864, 10.178], [7.717, 6.801, 5.944], [5.443, 2.107, 6.081], [2.614, 6.814, 5.59], [1.752, 9.341, 6.056], [1.898, 7.259, 10.197], [5.653, 4.68, 9.237], [9.348, 0.839, 7.399], [1.266, 7.563, 7.782], [7.66, 8.061, 10.936], [9.539, 5.99, 7.388], [3.376, 6.123, 8.008], [3.511, 8.646, 12.91], [9.667, 4.791, 10.99], [9.103, 8.836, 6.529], [4.535, 9.621, 12.13], [0.238, 1.761, 9.523], [10.342, 3.314, 7.428], [9.754, 1.755, 12.032], [7.004, 3.784, 11.748], [9.23, 7.217, 6.343], [3.377, 1.849, 11.672], [6.794, 7.87, 12.319], [4.514, 5.211, 10.272], [9.182, 4.482, 9.481], [0.434, 2.211, 11.063], [4.172, 0.146, 9.385], [2.571, 7.358, 13.235], [8.456, 4.478, 12.011], [10.092, 6.313, 11.171], [1.138, 7.843, 12.504], [0.522, 7.612, 11.02], [7.96, 9.428, 8.623], [1.748, 1.545, 11.709], [8.161, 0.109, 10.991], [6.523, 4.466, 6.132], [3.907, 4.44, 5.995], [3.986, 0.092, 6.24], [8.465, 9.237, 10.194], [1.427, 7.761, 6.166], [8.323, 10.082, 7.197], [5.848, 4.597, 12.575], [2.258, 7.094, 14.751], [5.176, 6.732, 6.232], [1.083, 5.178, 8.819], [6.45, 5.825, 8.35], [5.37, 0.556, 8.38], [6.648, 1.517, 20.14], [7.002, 8.445, 19.056], [6.757, 4.232, 22.515], [9.521, 8.62, 19.885], [5.198, 9.458, 18.613], [8.451, 5.891, 20.529], [6.758, 8.013, 23.894], [-0.238, 6.766, 22.313], [3.257, 4.238, 22.525], [5.008, 5.348, 22.798], [3.255, 8.016, 23.9], [2.568, 1.33, 15.54], [5.008, 0.104, 22.807], [-0.243, 4.237, 22.524], [8.507, 1.467, 24.287], [6.757, 0.413, 18.45], [1.506, 1.472, 24.294], [3.257, 2.768, 23.918], [5.007, 1.469, 24.285], [-0.083, 6.984, 20.181], [6.608, 6.86, 20.144], [1.968, 2.507, 19.327], [1.507, 9.164, 24.331], [1.507, 3.916, 24.338], [3.592, 0.471, 18.388], [4.76, 2.664, 20.113], [8.504, 3.912, 24.336], [-0.24, 9.491, 22.515], [3.25, 1.518, 22.331], [1.711, 7.774, 19.648], [1.506, 6.721, 24.278], [3.258, 5.214, 18.743], [6.756, 1.514, 22.329], [8.508, 0.732, 20.608], [-0.41, 0.654, 18.397], [5.063, 5.472, 20.672], [8.538, 4.302, 16.744], [5.14, 4.182, 18.872], [7.079, 3.228, 19.237], [3.245, 6.767, 22.314], [8.628, 9.696, 18.494], [-0.241, 8.014, 23.899], [5.009, 9.16, 24.326], [1.507, 0.11, 22.812], [6.757, 9.487, 22.508], [1.47, 5.398, 20.702], [4.785, 8.685, 16.992], [3.255, 9.491, 22.515], [2.895, 2.124, 17.178], [-0.243, 2.767, 23.919], [3.272, 1.233, 20.228], [8.508, 6.717, 24.266], [-0.097, 1.508, 20.075], [8.507, 5.348, 22.798], [1.507, 5.354, 22.803], [3.192, 6.647, 20.199], [5.059, 0.182, 20.663], [5.01, 3.914, 24.337], [-0.5, 3.378, 19.405], [1.497, 0.361, 20.73], [5.005, 6.72, 24.265], [-0.241, 1.519, 22.332], [6.757, 2.765, 23.915], [-0.197, 5.822, 18.499], [4.697, 7.932, 19.913], [8.506, 9.157, 24.324], [9.075, 8.985, 16.837], [8.485, 4.605, 18.559], [8.509, 0.104, 22.808], [1.546, 3.633, 16.967], [6.755, 6.76, 22.311], [1.263, 4.376, 18.748], [9.592, 1.954, 15.951], [1.845, 8.848, 16.972], [9.536, 6.637, 15.27], [4.564, 3.233, 17.2], [3.32, 5.999, 12.604], [5.121, 6.385, 15.548], [6.884, 9.456, 15.281], [0.887, 10.343, 13.771], [6.567, 5.66, 18.508], [1.78, 4.061, 14.044], [5.363, 2.229, 14.456], [5.52, 6.992, 11.812]]}, "run_times": ["melt and quench of 2 cells with the learned potential PET-MAD, 64 runs (156 atoms): 2,021 to 5,232 s each on 4 vCPUs (AMD EPYC, Intel Xeon).", "r²SCAN relaxation, 121 runs (156 atoms): 140 to 1,164 s each on 16 vCPUs (AMD EPYC, Intel Xeon).", "HSE06 single point, 4 runs (156 atoms): 389 to 1,005 s each on 16 vCPUs (AMD EPYC, Intel Xeon)."]}